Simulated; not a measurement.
{"formula": "RhSn", "space_group": "P2_13", "property": "electric field gradients and quadrupole couplings", "method": {"name": "r²SCAN", "program": "dft", "known_error": "In our tests on 74 crystals, 83 quadrupole couplings of various elements lay typically 10% from the measured ones, and within 25% four times in five, though small ones can be far off."}, "notes": ["The gradients are for atoms at rest. Vzz is the tensor's principal value of largest size.", "Spin–orbit coupling is left out, which can move the gradients at and beside Sn. In our tests it moved some heavy elements' by next to nothing, and Bi's in Bi₂Se₃ by over half.", "The remaining notes are on the crystal's structure and ground state.", "A real form can lie above another if it is made at high pressure or temperature. DFT can also misrank two forms, as r²SCAN puts rutile above anatase, and hcp Co above bcc."], "caution": "Some of these results are doubtful; see the notes after them.", "values": {"sites": {"Rh": {"Vzz_1e21_V_per_m2": 1.81, "asymmetry": 0.0, "Vzz_axis": "along ⟨111⟩ (towards a neighbouring Sn)"}, "Sn": {"Vzz_1e21_V_per_m2": -9.09, "asymmetry": 0.0}}}, "structure": {"cell": {"a": 5.154}, "sites": [["Rh", "4a", 0.1055, 0.1055, 0.1055], ["Sn", "4a", 0.4101, 0.4101, 0.4101]], "relaxed_in": "r²SCAN", "starting_structure": "a measured one from the Crystallography Open Database"}, "ground_state": {"method": "r²SCAN", "program": "dft", "energy_above_hull_meV_per_atom": 27, "magnetic_order": "none"}, "notes_on_the_results": {"notes": ["By Löwdin's projections, Rh's d orbitals hold 8.53 electrons, and dxy + dx²−y² − (dxz + dyz)/2 − dz² is +0.03, with z along the axis of Vzz. These counts move charge from anions to cations, so they compare only between sites with like neighbours, and to about 0.03 electron. A positive imbalance makes Vzz more positive, but uneven p orbitals, which aren't counted, often outweigh it.", "At Sn, a coarser mesh of k-points may change the gradient by up to a quarter, or by 0.04 × 10²¹ V/m² where it is small.", "The remaining notes are on the crystal's structure and ground state.", "The crystal lies 27 meV per atom above another structure of this formula, one built by analogy with a form of RhGe, in space group Pnma."]}, "run_times": {"this_property": ["r²SCAN single point with electric field gradients (8 atoms, 2,662 k-points): 10 s on 16 vCPUs (AMD EPYC).", "r²SCAN single point with electric field gradients (8 atoms, 1,372 k-points): 23 s on 4 vCPUs (AMD EPYC).", "r²SCAN single point (8 atoms, 686 k-points): 26 s on 4 vCPUs (AMD EPYC).", "Together these used 5.9 vCPU-minutes."]}}